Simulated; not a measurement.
{"material": "Al3Li", "structure_type": "L12", "space_group": "Pm-3m (221)", "method": "Plane-wave PAW DFT, on a perfect, fully ordered crystal. r²SCAN, PBEsol and RPBE each relaxed it at 0 K within its space group, and searched its primitive cell for a lower electronic or magnetic state. Each keeps its own lattice. The main method is r²SCAN, whose lattice and moments any further method takes, with no such search. Spin–orbit coupling is left out unless it's named. The linearised Boltzmann equation was solved with harmonic phonons and their couplings from density-functional perturbation theory. It leaves out thermal expansion, anharmonicity, defects, and scattering by other electrons or by spins. A mean resistivity is that of the mean conductivity. A mean free path is the Fermi surface's ρλ over the resistivity, unless it's weighted by the current.", "lab_check": "This method missed its lab check. At room temperature the main method differed from the measured phonon-limited resistivities of 10 compounds by a factor of 1.6 on average (7 too low). Studies of one compound can differ by 70%. It differed from 16 less certain values, most of which include defects' resistance, by a factor of 1.9 on average (15 too low).", "conventional_cell_by_method": {"r²SCAN": {"a_A": 4.0009}, "PBEsol": {"a_A": 4.0003}, "RPBE": {"a_A": 4.0551}}, "primitive_cell_in_r²SCAN": {"vectors_A": [[4.0009, 0.0, 0.0], [0.0, 4.0009, 0.0], [0.0, 0.0, 4.0009]], "fractional_sites": [["Li", 0.0, 0.0, 0.0], ["Al", 0.5, 0.5, 0.0], ["Al", 0.5, 0.0, 0.5], ["Al", 0.0, 0.5, 0.5]]}, "by_method": {"r²SCAN": {"resistivity_uohm_cm": {"295 K": 4.58, "373 K": 6.07, "673 K": 11.6}, "at_295_K": {"mean_free_path_nm": 17.8, "current_weighted_mean_free_path_nm": 19.0}, "on_the_0_K_Fermi_surface": {"electron_phonon_coupling": 0.376, "transport_coupling": 0.341, "log_mean_phonon_meV": 27.0, "squared_plasma_energy_eV2": 77.9}}, "PBEsol": {"resistivity_uohm_cm": {"295 K": 4.67, "373 K": 6.17, "673 K": 11.8}, "at_295_K": {"mean_free_path_nm": 17.1, "current_weighted_mean_free_path_nm": 18.2}, "on_the_0_K_Fermi_surface": {"electron_phonon_coupling": 0.373, "transport_coupling": 0.336, "log_mean_phonon_meV": 26.3, "squared_plasma_energy_eV2": 75.9}}, "RPBE": {"resistivity_uohm_cm": {"295 K": 5.04, "373 K": 6.64, "673 K": 12.6}, "at_295_K": {"mean_free_path_nm": 16.2, "current_weighted_mean_free_path_nm": 17.2}, "on_the_0_K_Fermi_surface": {"electron_phonon_coupling": 0.39, "transport_coupling": 0.351, "log_mean_phonon_meV": 25.2, "squared_plasma_energy_eV2": 74.0}}}, "mean_resistivity_at_295_K": {"range_across_methods_as_percent_of_their_mean": 9.6, "over_copper's_in_the_same_functional": {"r²SCAN": 2.76, "PBEsol": 2.88, "RPBE": 2.7}}, "convergence_in_r²SCAN_at_295_K": {"meshes": {"electrons": [16, 16, 16], "phonons": [4, 4, 4], "scattering": [16, 16, 16]}, "compared_with": "only a scattering mesh of half the divisions", "largest_change_of_the_resistivity_along_an_axis_percent": -0.3}, "run_times": ["r²SCAN relaxation of the crystal, with a search for lower electronic states, in the DFT code (4 atoms): 13 s on 16 vCPUs (AMD EPYC).", "PBEsol relaxation of the crystal, with a search for lower electronic states, in the DFT code (4 atoms): 14 s on 32 vCPUs (AMD EPYC).", "RPBE relaxation of the crystal, with a search for lower electronic states, in the DFT code (4 atoms): 18 s on 32 vCPUs (AMD EPYC).", "r²SCAN phonons and phonon-limited resistivity, in the DFT code, 2 runs (4 atoms): 167 to 230 s each on 32 vCPUs (AMD EPYC).", "PBEsol phonons and phonon-limited resistivity, in the DFT code, 2 runs (4 atoms): 124 to 130 s each on 32 vCPUs (AMD EPYC).", "RPBE phonons and phonon-limited resistivity, in the DFT code, 2 runs (4 atoms): 119 to 145 s each on 32 vCPUs (AMD EPYC, Intel Xeon)."]}